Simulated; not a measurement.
{"formula": "Cd2B2O5", "space_group": "P-1", "property": "electric field gradients and quadrupole couplings", "method": {"name": "r²SCAN", "program": "dft", "known_error": "In our tests on 74 crystals, 83 quadrupole couplings of various elements lay typically 10% from the measured ones, and within 25% four times in five, though small ones can be far off."}, "notes": ["The gradients are for atoms at rest. Vzz is the tensor's principal value of largest size. A coupling is the size of eQVzz/h, for the isotope's tabulated quadrupole moment Q (Stone, IAEA, INDC(NDS)-0833, 2021). A site's number counts its element's sites in the structure's order.", "The remaining notes are on the crystal's structure and ground state.", "The gap in r²SCAN is typically 20 to 30% too narrow, by our tests."], "values": {"sites": {"Cd1": {"Vzz_1e21_V_per_m2": 6.79, "asymmetry": 0.32}, "Cd2": {"Vzz_1e21_V_per_m2": 6.29, "asymmetry": 0.49}, "B1": {"Vzz_1e21_V_per_m2": 2.64, "asymmetry": 0.44, "Vzz_axis": "at 89° to its shortest bond (to O)", "isotope": "11B", "quadrupole_coupling_size_MHz": 2.59, "highest_NQR_line_MHz": 1.34}, "B2": {"Vzz_1e21_V_per_m2": 2.67, "asymmetry": 0.41, "Vzz_axis": "at 89° to its shortest bond (to O)", "isotope": "11B", "quadrupole_coupling_size_MHz": 2.62, "highest_NQR_line_MHz": 1.35}, "O1": {"Vzz_1e21_V_per_m2": -6.34, "asymmetry": 0.63, "isotope": "17O", "quadrupole_coupling_size_MHz": 3.93, "highest_NQR_line_MHz": 1.11}, "O2": {"Vzz_1e21_V_per_m2": -9.24, "asymmetry": 0.26, "isotope": "17O", "quadrupole_coupling_size_MHz": 5.72, "highest_NQR_line_MHz": 1.69}, "O3": {"Vzz_1e21_V_per_m2": -5.8, "asymmetry": 0.61, "isotope": "17O", "quadrupole_coupling_size_MHz": 3.59, "highest_NQR_line_MHz": 1.01}, "O4": {"Vzz_1e21_V_per_m2": -4.94, "asymmetry": 0.76, "isotope": "17O", "quadrupole_coupling_size_MHz": 3.06, "highest_NQR_line_MHz": 0.84}, "O5": {"Vzz_1e21_V_per_m2": 8.82, "asymmetry": 0.67, "isotope": "17O", "quadrupole_coupling_size_MHz": 5.46, "highest_NQR_line_MHz": 1.53}}}, "structure": {"cell": {"a": 3.45, "b": 6.372, "c": 9.965, "alpha": 105.72, "beta": 90.78, "gamma": 91.82}, "sites": [["Cd", "2i", 0.2257, 0.3473, 0.0924], ["Cd", "2i", 0.2495, 0.7764, 0.6255], ["B", "2i", 0.3227, 0.8745, 0.1813], ["B", "2i", 0.3284, 0.3274, 0.656], ["O", "2i", 0.2007, 0.0802, 0.1981], ["O", "2i", 0.2569, 0.2922, 0.5177], ["O", "2i", 0.2713, 0.705, 0.0645], ["O", "2i", 0.2737, 0.524, 0.7495], ["O", "2i", 0.4767, 0.1527, 0.6999]], "relaxed_in": "r²SCAN", "starting_structure": "a measured one from the Crystallography Open Database"}, "ground_state": {"method": "r²SCAN", "program": "dft", "energy_above_hull_meV_per_atom": 0, "magnetic_order": "none"}, "notes_on_the_results": {"notes": ["By Löwdin's projections, B1's p orbital along the axis of Vzz holds 0.55 electrons, and the two across it 0.63 each on average; B2's p orbital along the axis of Vzz holds 0.54 electrons, and the two across it 0.63 each on average. These counts move charge from anions to cations, so they compare only between sites with like neighbours, and to about 0.03 electron. In our tests an imbalance of under 0.2 electron followed the gradient poorly."]}, "run_times": {"this_property": ["r²SCAN single point with electric field gradients (18 atoms, 180 k-points): 8 s on 16 vCPUs (AMD EPYC).", "r²SCAN single point (18 atoms, 180 k-points): 12 s on 16 vCPUs (AMD EPYC).", "Together these used 5.3 vCPU-minutes."]}}